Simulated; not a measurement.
{"material": "Pt(001) on Sr-ended SrZrO₃(101) (orthorhombic perovskite structure)", "family": "metal films on oxides and halides", "design": {"metal": "Pt(001)", "substrate": "SrZrO3(101):Sr"}, "interface": "Pt(001) on Sr-ended SrZrO₃(101) (orthorhombic perovskite structure)", "metal_structure": "fcc", "model": "A clean film on a clean face, at 0 K. It is strained to a common cell with at least six of its atoms to a layer, and never to a smaller one or a multiple of that, even where the two lattices match, so it usually meets the face at many different sites. The work of adhesion is the work to part them, or twice the metal's surface energy if that is less. The contact angle follows from it by the Young–Dupré equation.", "method": "r²SCAN+rVV10 with PAW at 450 eV, in the DFT code. The learned potential PET-MAD searched for the face's reconstruction and the film's placing, and DFT relaxed the lowest that it found, with the ceramic's lower half held and the film's outer layers rigid. There is no dipole correction. Each material's crystal and surface energy, and an insulator's band edges, were calculated once beforehand, and aren't among this design's timed runs.", "check_against_measurements": {"summary": "The work of adhesion was compared with published wetting, mostly read at second hand (Harding 1970, Ogino 1973, Li 1992, Gladkikh 2015, and others). Nearly all is of liquid drops, whose works were divided by 0.78, the median ratio of the liquids' measured tensions to the calculated surface energies. On 46 pairs, changes were 0.73 J/m² off, against 0.84 for predicting none, but changes of substrate alone were no better than predicting none, and Fe, Co and Ni on silica came out about 1 J/m² too low. So the least change is supported only for a change of metal. A single contact angle, fitted to all pairs, does better, at 0.60. Pairs that reacted in the laboratory were left out, though some are allowed here, such as Ti on MgO. The angle was not scored, and the height and the barrier are unchecked. Three pairs that were found later, on Y₂O₃ and BaTiO₃, were missed by 0.4 to 0.6 J/m², and leave those figures nearly as they are. Only 16 of the listed crystals were compared, so the rest are unchecked, as are films of Sb, Bi and compounds.", "properties": {"work of adhesion": {"bar": "missed, with an error in a change of 0.73 J/m² where at most 0.45 was allowed, and 73% of signs right where 80% were needed", "least_change_taken_as_resolved": "0.8 J/m²"}}, "failed": {"a work of adhesion's change between two substrates": "an error in a change of 0.68 J/m², against a bar of 0.45 and 0.60 for predicting no change"}}, "warnings": ["This face's ending names its highest atoms, or an ionic crystal's highest cation, which needn't make up its whole outer plane."], "work_of_adhesion_J_per_m2": 1.54, "work_to_part_J_per_m2": 1.54, "work_to_part_before_sides_relax_J_per_m2": 2.17, "work_to_part_by_PET_MAD_J_per_m2": 1.14, "given_back_as_sides_relax_J_per_m2": {"film": 0.53, "ceramic": 0.1}, "contact_angle_degrees": 113, "metal_surface_energy_J_per_m2": 2.5, "ceramic_surface_energy_mean_of_both_faces_J_per_m2": 1.44, "first_layer_above_highest_ceramic_atom_angstrom": 2.39, "first_layer_to_nearest_ceramic_atom": {"Pt–Sr": {"least_angstrom": 2.85, "mean_angstrom": 3.09, "film_atoms": 9, "film_atoms_near_the_least": 9, "near_means_within_angstrom": 0.35}, "Pt–O": {"least_angstrom": 2.09, "mean_angstrom": 2.95, "film_atoms": 9, "film_atoms_near_the_least": 4, "near_means_within_angstrom": 0.35}, "Pt–Zr": {"least_angstrom": 4.06, "mean_angstrom": 4.77, "film_atoms": 9, "film_atoms_near_the_least": 4, "near_means_within_angstrom": 0.35}}, "in_the_top_angstrom_of_a_cell_of_the_bare_face": "4 O and 4 Sr", "area_angstrom2": 67.2, "film_principal_strains": [-0.015, -0.0168], "angle_as_laid_between_film_shortest_in_plane_bond_and_face_shortest_repeat_degrees": 0.0, "k_mesh": [3, 3, 1], "electron_barrier_with_HSE06_edges_eV": 2.33, "ceramic_HSE06_gap_on_its_mesh_eV": 5.34, "barrier_range_over_the_middle_atoms_eV": 0.74, "barrier_definition": "The bulk's HSE06 conduction edge, lined up on the electrostatic potential at the slab's middle atoms, less the slab's r²SCAN+rVV10 Fermi level. The range is the span of those atoms' line-ups. That span is between single sites of a thin, relaxed slab, and isn't the mean's error. In 173 test designs the innermost atoms alone moved the mean by at most about 0.25 eV.", "bulk_HSE06_and_r2SCAN_edges_seconds_on_16_CPUs": 61, "crystals": ["SrZrO₃ is indexed in Pnma, with a = 5.824 Å, b = 8.187 Å, c = 5.776 Å, as DFT relaxed it. It started from the Crystallography Open Database's entry 1528398, which PET-MAD relaxed first."], "structure_relaxed_by_PET_MAD": {"cell_angstrom": [[0.0, -8.187, 0.0], [8.203, 0.0, 0.0], [0.0, 0.0, 26.105]], "elements": ["Sr", "Sr", "O", "O", "O", "O", "Sr", "Sr", "O", "O", "O", "O", "Zr", "Zr", "Zr", "Zr", "O", "O", "O", "O", "Sr", "Sr", "O", "O", "O", "O", "Sr", "Sr", "O", "O", "O", "O", "Zr", "Zr", "Zr", "Zr", "O", "O", "O", "O", "Pt", "Pt", "Pt", "Pt", "Pt", "Pt", "Pt", "Pt", "Pt", "Pt", "Pt", "Pt", "Pt", "Pt", "Pt", "Pt", "Pt", "Pt", "Pt", "Pt", "Pt", "Pt", "Pt", "Pt", "Pt", "Pt", "Pt", "Pt", "Pt", "Pt", "Pt", "Pt", "Pt", "Pt", "Pt", "Pt"], "positions_angstrom": [[6.199, -6.13, 12.009], [1.836, -6.139, 12.065], [4.38, -3.831, 12.036], [4.375, -0.262, 12.038], [8.035, -4.296, 12.045], [8.035, -7.98, 12.046], [2.255, -2.043, 11.925], [6.256, -2.043, 11.701], [0.32, -2.043, 10.301], [2.112, -4.456, 10.231], [2.111, -7.82, 10.231], [4.548, -6.138, 10.144], [0.073, -0.014, 10.005], [0.074, -4.074, 10.005], [4.15, -8.183, 10.015], [4.15, -4.092, 10.014], [3.787, -2.045, 9.755], [6.218, -3.786, 9.702], [6.217, -0.303, 9.702], [8.007, -6.138, 9.701], [2.035, -6.141, 8.07], [6.082, -6.141, 8.014], [0.383, -3.769, 7.916], [0.383, -0.325, 7.916], [3.889, -4.418, 7.914], [3.889, -7.863, 7.914], [6.393, -2.047, 7.815], [2.253, -2.051, 7.576], [4.343, -2.051, 6.148], [6.255, -4.208, 6.286], [6.254, -8.082, 6.282], [0.217, -6.143, 6.198], [4.196, -8.124, 5.964], [0.126, -0.016, 5.985], [0.12, -4.082, 5.985], [4.192, -4.167, 5.963], [8.1, -2.052, 5.69], [2.16, -3.95, 5.731], [2.164, -0.163, 5.724], [4.224, -6.146, 5.5], [4.761, -11.689, 14.066], [2.13, -11.592, 14.762], [7.712, -11.739, 14.002], [4.763, -8.754, 14.069], [2.132, -8.868, 14.763], [7.714, -8.714, 14.005], [4.88, -14.318, 14.803], [2.16, -14.324, 14.926], [7.605, -14.32, 14.835], [6.248, -12.763, 16.592], [3.571, -12.889, 16.684], [0.729, -12.895, 16.685], [6.328, -10.232, 15.675], [3.75, -10.231, 16.53], [0.625, -10.231, 16.585], [6.245, -7.704, 16.582], [3.572, -7.57, 16.682], [0.726, -7.565, 16.684], [4.893, -11.594, 18.642], [2.159, -11.594, 18.642], [7.627, -11.594, 18.642], [4.893, -8.865, 18.642], [2.159, -8.865, 18.642], [7.627, -8.865, 18.642], [4.893, -14.323, 18.642], [2.159, -14.323, 18.642], [7.627, -14.323, 18.642], [6.26, -12.959, 20.604], [3.526, -12.959, 20.604], [0.792, -12.959, 20.604], [6.26, -10.23, 20.604], [3.526, -10.23, 20.604], [0.792, -10.23, 20.604], [6.26, -7.501, 20.604], [3.526, -7.501, 20.604], [0.792, -7.501, 20.604]]}, "structure_relaxed_by_DFT": {"cell_angstrom": [[0.0, -8.187, 0.0], [8.203, 0.0, 0.0], [0.0, 0.0, 26.105]], "elements": ["Sr", "Sr", "O", "O", "O", "O", "Sr", "Sr", "O", "O", "O", "O", "Zr", "Zr", "Zr", "Zr", "O", "O", "O", "O", "Sr", "Sr", "O", "O", "O", "O", "Sr", "Sr", "O", "O", "O", "O", "Zr", "Zr", "Zr", "Zr", "O", "O", "O", "O", "Pt", "Pt", "Pt", "Pt", "Pt", "Pt", "Pt", "Pt", "Pt", "Pt", "Pt", "Pt", "Pt", "Pt", "Pt", "Pt", "Pt", "Pt", "Pt", "Pt", "Pt", "Pt", "Pt", "Pt", "Pt", "Pt", "Pt", "Pt", "Pt", "Pt", "Pt", "Pt", "Pt", "Pt", "Pt", "Pt"], "positions_angstrom": [[6.189, -6.141, 11.97], [1.777, -6.14, 12.021], [4.41, -3.792, 12.018], [4.41, -0.302, 12.018], [8.005, -4.311, 12.034], [8.004, -7.971, 12.035], [2.289, -2.047, 11.888], [6.256, -2.047, 11.672], [0.303, -2.047, 10.314], [2.11, -4.42, 10.248], [2.11, -7.861, 10.249], [4.516, -6.141, 10.149], [0.071, -0.025, 9.982], [0.071, -4.069, 9.981], [4.152, -8.189, 9.991], [4.152, -4.093, 9.992], [3.811, -2.047, 9.726], [6.218, -3.807, 9.695], [6.218, -0.287, 9.694], [8.03, -6.141, 9.722], [2.035, -6.141, 8.07], [6.082, -6.141, 8.014], [0.383, -3.769, 7.916], [0.383, -0.325, 7.916], [3.889, -4.418, 7.914], [3.889, -7.863, 7.914], [6.393, -2.047, 7.815], [2.253, -2.051, 7.576], [4.343, -2.051, 6.148], [6.255, -4.208, 6.286], [6.254, -8.082, 6.282], [0.217, -6.143, 6.198], [4.196, -8.124, 5.964], [0.126, -0.016, 5.985], [0.12, -4.082, 5.985], [4.192, -4.167, 5.963], [8.1, -2.052, 5.69], [2.16, -3.95, 5.731], [2.164, -0.163, 5.724], [4.224, -6.146, 5.5], [4.767, -11.682, 14.058], [2.116, -11.587, 14.703], [7.679, -11.724, 13.966], [4.768, -8.783, 14.058], [2.116, -8.877, 14.702], [7.679, -8.744, 13.968], [4.894, -14.326, 14.742], [2.166, -14.326, 14.847], [7.601, -14.327, 14.774], [6.254, -12.783, 16.534], [3.576, -12.893, 16.608], [0.739, -12.906, 16.616], [6.354, -10.234, 15.746], [3.743, -10.233, 16.46], [0.66, -10.232, 16.548], [6.254, -7.684, 16.532], [3.576, -7.573, 16.608], [0.739, -7.56, 16.616], [4.898, -11.597, 18.538], [2.164, -11.597, 18.538], [7.633, -11.597, 18.538], [4.898, -8.868, 18.538], [2.164, -8.868, 18.538], [7.633, -8.868, 18.538], [4.898, -14.326, 18.538], [2.164, -14.326, 18.538], [7.633, -14.326, 18.538], [6.266, -12.962, 20.501], [3.531, -12.962, 20.501], [0.797, -12.962, 20.501], [6.266, -10.233, 20.501], [3.531, -10.233, 20.501], [0.797, -10.233, 20.501], [6.266, -7.504, 20.501], [3.531, -7.504, 20.501], [0.797, -7.504, 20.501]]}, "run_times": ["search of a film's placings with PET-MAD (76 atoms): 52 s on 16 vCPUs (AMD EPYC).", "r²SCAN+rVV10 relaxation of a slab, 5 runs (36 to 76 atoms): 36 to 579 s each on 16 vCPUs (AMD EPYC, Intel Xeon).", "r²SCAN+rVV10 levels of a slab (76 atoms): 51 s on 16 vCPUs (AMD EPYC)."]}